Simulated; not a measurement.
{"formula": "Sr3AlHO4", "space_group": "I4/mcm", "property": "surface energy and band edges", "of": {"face": "(1 0 1)", "termination": "half a plane of HO2, with Sr at 0.95 Å, O at 1.18 Å, SrAl at 1.42 Å, O at 1.66 Å, Sr at 1.89 Å, HO2 at 2.86 Å and Sr at 3.83 Å beneath it as cut"}, "method": {"name": "r²SCAN on a slab, with HSE06 for the band edges that are marked so", "program": "dft", "known_error": "In our tests on ten faces, ionisation energies were on average 0.4 eV off in HSE06 and 0.8 in r²SCAN, and up to 1.1 and 1.7 too low (MgO), and seven faces' affinities 0.3 and 0.4 eV off on average, and up to 0.9 and 1.2; the surface energy is untested."}, "notes": ["The band edges are the crystal's own, and leave out the face's states in the gap.", "The cut leaves half of one plane on each side, and a face that ends in a whole plane can have very different values.", "The cut breaks 22.8 Sr–O (2.45 to 2.83 Å) and 6.8 Sr–H (2.51 to 2.79 Å) bonds per nm², for the two new faces together.", "The slab is bare and stoichiometric. A learned potential (PET-OMat) chose its cut and starting positions, from which r²SCAN relaxed it, with its middle held. A reconstruction may have been missed.", "The remaining notes are on the crystal's structure and ground state.", "The gap in r²SCAN is typically 20 to 30% too narrow, by our tests."], "structure": {"cell": {"a": 6.735, "c": 11.178}, "sites": [["Sr", "4a", 0, 0, 0.25], ["Sr", "8h", 0.1681, 0.6681, 0], ["Al", "4b", 0, 0.5, 0.25], ["O", "16l", 0.1428, 0.6428, 0.3518], ["H", "4c", 0, 0, 0]], "relaxed_in": "r²SCAN", "starting_structure": "a calculated one from the Open Quantum Materials Database", "slab": {"atoms": 108, "thickness_A": 17.3, "surface_cell": {"a": 7.34, "b": 12.03, "gamma": 95.6}}}, "values": {"surface_energy_J_per_m2": 0.9, "ionisation_energy_eV": 5.33, "electron_affinity_eV": 0.13, "ionisation_energy_hse06_eV": 5.89, "electron_affinity_hse06_eV": -0.16, "gap_at_face_eV": 3.43, "filled_surface_states_above_valence_top_eV": 0.37, "empty_surface_states_below_conduction_bottom_eV": 1.4, "tensile_surface_stress_averaged_over_directions_N_per_m": 0.8, "outer_atoms_move_out_from_slab_middle_A": {"O": -0.45, "H": -0.1}}, "ground_state": {"method": "r²SCAN", "program": "dft", "energy_above_hull_meV_per_atom": 0, "magnetic_order": "none"}, "run_times": {"this_property": ["The learned potential PET-OMat, first guess at the structure, which DFT may not use (18 atoms): 12 s on 4 vCPUs (AMD EPYC).", "The learned potential PET-OMat, screening and relaxations of candidate slabs, 3 runs (at most 128 atoms): from 3.0 min (1 face) to 7.7 min (12 faces) on 16 vCPUs (AMD EPYC), summing to 14 min.", "r²SCAN relaxation in a fixed cell, 8 runs (6 k-points, cell with vacuum): from 28 s (54 atoms, 6 steps) to 63 s (108 atoms, 6 steps) on 16 vCPUs, summing to 6.0 min.", "r²SCAN single point, 13 runs: from 10 s (36 atoms, 30 k-points) to 46 s (108 atoms, 6 k-points, cell with vacuum) on 16 vCPUs, summing to 5.5 min.", "r²SCAN single point, 2 runs (18 atoms): 13 s (48 k-points) and 17 s (63 k-points) on 4 vCPUs (AMD EPYC).", "r²SCAN single point with band energies, 4 runs (cell with vacuum): from 69 s (90 atoms, 9 k-points, bands at 17 k-points) to 1.9 min (108 atoms, 6 k-points, bands at 17 k-points) on 16 vCPUs (AMD EPYC), summing to 5.8 min.", "r²SCAN single point with band energies (18 atoms, 3×3×3 k-mesh, bands at 1 k-point): 7 s on 4 vCPUs (AMD EPYC).", "HSE06 single point with band energies (18 atoms, 3×3×3 k-mesh, bands at 1 k-point): 8 s on 16 vCPUs (AMD EPYC).", "HSE06 single point, 4 runs (cell with vacuum): from 52 s (54 atoms, 4 k-points) to 98 s (72 atoms, 4 k-points) on 16 vCPUs (AMD EPYC), summing to 4.9 min.", "Together these used 9.7 vCPU-hours.", "These runs were for 4 cuts of its faces together."]}}